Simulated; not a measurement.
{"material": "LaAl₀.₅Lu₀.₅O₃/SrTiO₃ on SrTiO₃(001)", "family": "junctions of perovskite oxides", "design": {"substrate": "SrTiO3", "face": "001", "first": "LaAl0.5Lu0.5O3", "second": "SrTiO3"}, "junction": "LaAl₀.₅Lu₀.₅O₃/SrTiO₃ on SrTiO₃(001)", "structure": "perovskite", "substrate": "SrTiO₃", "face": "(001)", "method": {"program": "dft", "version": "0.2.0 for most permittivities and relaxations of superlattices", "settings": "PAW at 520 eV. Each layer is relaxed in r²SCAN as a strained bulk crystal. Its band edges are those of a dielectric-dependent hybrid, which is PBE0 with its share of exact exchange set once to the inverse of the layer's electronic permittivity in r²SCAN. r²SCAN adds the shifts from a finer k-mesh and from spin–orbit coupling. The potentials at the atoms of an r²SCAN superlattice line up the two layers, whose middles are held while the interfaces relax, and the barriers are the mean of its two interfaces'."}, "check_against_measurements": {"summary": "The barrier for holes was compared with five measured junctions (Schafranek et al., 2011; Treske et al., 2015; Baniecki et al., 2017; Kim et al., 2019; Hoffmann et al., 2026), which are too few for a verdict. Two of the five are photoemission values that their authors think 0.3 and 0.4 eV too small, and two more junctions were left out since laboratories disagree. Its mean error was 0.58 eV in a value, more than the measured values' mean size of 0.34 eV, and 0.43 eV in a change between two junctions, which beats predicting no change (0.73 eV) only through one of the five. Two barriers calculated as 1.1 eV were measured as 0.16 and 0.30 eV, and one calculated as −0.54 eV as 0.15 eV. HSE06, which hadn't been chosen beforehand, did better on the same five, with 0.37 eV in a value and 0.16 eV in a change. The barrier for electrons did worse than predicting no change, with a mean error of 1.2 eV on six junctions, whose values were derived from valence offsets and gaps, or from tunnelling fits that their authors call underestimates (Kim et al., 2017 and 2019; Cho et al., 2021). Alloys and the gaps are unchecked.", "properties": {"barrier for holes": {"bar": "missed, with too few cases, an error in a change of 0.43 eV, against a bar of 0.35 and 0.73 for predicting no change, and an error in a value of 0.58 eV, against a bar of 0.17", "least_change_taken_as_resolved": "0.75 eV"}}, "failed": {"barrier for electrons": "an error in a change of 0.83 eV, against a bar of 0.13 and 0.27 for predicting no change"}}, "warnings": "An alloy is one small ordered cell, the interfaces are undoped, and the atoms don't vibrate. Whether a layer could be grown, or would relax its strain, separate or take another structure, is untested. Each bulk layer keeps a centre of inversion, so a ferroelectric is calculated unpolarised. The superlattice's free planes can polarise. In five junctions with a titanate, barring their moves in the plane changed the r²SCAN line-up by up to 0.05 eV. Relaxed in the DFT code's r²SCAN, eleven alloys' lattice constants lay from 0.1% below to 0.8% above the interpolated ones, so an alloy's strains can be out by that much. Two B cations in equal amounts are in rock-salt order, whose gap may be far from a random alloy's. The layers share an AO plane at one interface and a BO₂ plane at the other, and the barriers are the mean of the two. Those planes leave no charge even where the cations' valences differ, so any electron gas is left out.", "definitions": "The barrier for electrons is the second layer's conduction edge less the first's, and that for holes is the first's valence edge less the second's. Of the four methods, the last is the result, and the only one that the check against measurements speaks of. The substrate only sets the lattice in the plane. Strain is positive under tension, against a lattice that in an alloy is interpolated linearly between calculated ones.", "barriers_from_the_first_layer_into_the_second_eV": {"r²SCAN": {"electrons": -2.628, "holes": 0.216}, "HSE06": {"electrons": -2.881, "holes": -0.04}, "dielectric-dependent hybrid": {"electrons": -3.06, "holes": -0.304}, "that hybrid with spin–orbit coupling": {"electrons": -3.077, "holes": -0.135}}, "calculated_alignment": "straddling (type I)", "layers": [{"material": "LaAl₀.₅Lu₀.₅O₃", "is_an_ordered_model_of_an_alloy": true, "strains_along_the_cell_vectors_in_the_plane_percent": [-2.04, -2.04], "principal_strains_in_the_plane_percent": [-2.04, -2.04], "strain_along_the_growth_percent": 2.4, "mean_bonds_A": {"Al–O": 1.917, "Lu–O": 2.161}, "warning": "The spin–orbit shift of a valence edge with Lu 4f in it is r²SCAN's, and is too large. In LaLuO₃ the DFT code gives 0.21 eV in r²SCAN, and 0.04 eV in the hybrid itself.", "mean_B_O_B_angles_degrees": {"in the plane": 152.2, "across the plane": 154.2}, "electronic_permittivity_r2scan": 4.43, "share_of_exact_exchange": 0.226, "orbitals_of_the_edges_r2scan": {"valence": {"O 2p": 0.746, "Lu 4f": 0.22, "La 5p": 0.008, "La 5d": 0.016, "La 4f": 0.005}, "conduction": {"O 2s": 0.011, "O 2p": 0.025, "Lu 5d": 0.129, "La 5d": 0.22, "La 4f": 0.611}}, "gap_eV": {"r²SCAN": 4.718, "HSE06": 6.305, "dielectric-dependent hybrid": 6.821, "that hybrid with spin–orbit coupling": 6.658}, "structure_before_relaxing_A": {"symbols": ["O", "O", "O", "O", "O", "O", "O", "O", "O", "O", "O", "O", "Al", "Lu", "Lu", "Al", "La", "La", "La", "La"], "cell": [[5.524, 0.0, 0.0], [0.0, 5.524, 0.0], [0.0, 0.0, 8.073192]], "positions": [[1.2429, 1.5191, -0.201849], [4.0049, 1.2429, 0.201849], [1.5191, 4.2811, -0.201849], [4.2811, 4.0049, 0.201849], [0.276174, 0.0, 2.018298], [2.485826, 2.762, 2.018298], [1.2429, 1.5191, 4.238445], [4.0049, 1.2429, 3.834747], [1.5191, 4.2811, 4.238445], [4.2811, 4.0049, 3.834747], [-0.276174, 0.0, 6.054894], [3.038174, 2.762, 6.054894], [0.0, 0.0, 0.0], [2.762, 2.762, 0.0], [0.0, 0.0, 4.036596], [2.762, 2.762, 4.036596], [2.762, 0.0, 2.018298], [0.0, 2.762, 2.018298], [2.762, 0.0, 6.054894], [0.0, 2.762, 6.054894]]}, "structure_after_relaxing_A": {"symbols": ["O", "O", "O", "O", "O", "O", "O", "O", "O", "O", "O", "O", "Al", "Lu", "Lu", "Al", "La", "La", "La", "La"], "cell": [[5.524, 0.0, 0.0], [0.0, 5.524, 0.0], [0.13484, 0.0, 8.165471]], "positions": [[1.190714, 1.517611, 7.796451], [4.039779, 1.083532, 0.376689], [1.619061, 4.440468, 7.788782], [4.468126, 4.006389, 0.369021], [0.489544, 0.091267, 1.927756], [2.339876, 2.853267, 2.15498], [1.3452, 1.678468, 4.459425], [3.885294, 1.244389, 3.713715], [1.773546, 4.279611, 4.451756], [4.313641, 3.845532, 3.706047], [5.169296, -0.091267, 6.237716], [3.318964, 2.670733, 6.010491], [0.0, -0.0, -0.0], [2.762, 2.762, 0.0], [0.06742, 0.0, 4.082736], [2.82942, 2.762, 4.082736], [2.854968, -0.167083, 2.060161], [-0.025548, 2.594917, 2.022574], [2.803872, 0.167083, 6.10531], [0.160389, 2.929083, 6.142897]]}}, {"material": "SrTiO₃", "is_an_ordered_model_of_an_alloy": false, "strains_along_the_cell_vectors_in_the_plane_percent": [0.0, 0.0], "principal_strains_in_the_plane_percent": [0.0, 0.0], "strain_along_the_growth_percent": -0.07, "mean_bonds_A": {"Ti–O": 1.955}, "mean_B_O_B_angles_degrees": {"in the plane": 174.8, "across the plane": 172.7}, "electronic_permittivity_r2scan": 5.65, "share_of_exact_exchange": 0.177, "orbitals_of_the_edges_r2scan": {"valence": {"O 2p": 0.995, "Ti 3d": 0.005}, "conduction": {"Ti 3d": 1.0}}, "gap_eV": {"r²SCAN": 2.306, "HSE06": 3.384, "dielectric-dependent hybrid": 3.457, "that hybrid with spin–orbit coupling": 3.447}, "structure_before_relaxing_A": {"symbols": ["O", "O", "O", "O", "O", "O", "O", "O", "O", "O", "O", "O", "Ti", "Ti", "Ti", "Ti", "Sr", "Sr", "Sr", "Sr"], "cell": [[5.524, 0.0, 0.0], [0.0, 5.524, 0.0], [0.0, 0.0, 7.812]], "positions": [[1.2429, 1.5191, -0.195303], [4.0049, 1.2429, 0.195303], [1.5191, 4.2811, -0.195303], [4.2811, 4.0049, 0.195303], [0.276196, 0.0, 1.953], [2.485804, 2.762, 1.953], [1.2429, 1.5191, 4.101303], [4.0049, 1.2429, 3.710697], [1.5191, 4.2811, 4.101303], [4.2811, 4.0049, 3.710697], [-0.276196, 0.0, 5.859], [3.038196, 2.762, 5.859], [0.0, 0.0, 0.0], [2.762, 2.762, 0.0], [0.0, 0.0, 3.906], [2.762, 2.762, 3.906], [2.762, 0.0, 1.953], [0.0, 2.762, 1.953], [2.762, 0.0, 5.859], [0.0, 2.762, 5.859]]}, "structure_after_relaxing_A": {"symbols": ["O", "O", "O", "O", "O", "O", "O", "O", "O", "O", "O", "O", "Ti", "Ti", "Ti", "Ti", "Sr", "Sr", "Sr", "Sr"], "cell": [[5.524, 0.0, 0.0], [0.0, 5.524, 0.0], [0.0, 0.0, 7.806598]], "positions": [[1.380011, 1.382032, 7.718395], [4.142011, 1.379968, 0.088204], [1.381989, 4.144032, 7.718395], [4.143989, 4.141968, 0.088204], [0.123908, 0.000296, 1.95165], [2.638092, 2.762296, 1.95165], [1.380011, 1.382032, 3.991503], [4.142011, 1.379968, 3.815095], [1.381989, 4.144032, 3.991503], [4.143989, 4.141968, 3.815095], [5.400092, -0.000296, 5.854949], [2.885908, 2.761704, 5.854949], [0.0, -0.0, -0.0], [2.762, 2.762, -0.0], [0.0, -0.0, 3.903299], [2.762, 2.762, 3.903299], [2.764419, -0.000317, 1.95165], [-0.002419, 2.761683, 1.95165], [2.759581, 0.000317, 5.854949], [0.002419, 2.762317, 5.854949]]}}], "superlattice": {"thicknesses_A": {"LaAl₀.₅Lu₀.₅O₃": 22.5, "SrTiO₃": 25.4}, "atoms_held": [1, 3, 6, 8, 11, 14, 17, 20, 23, 26, 29, 31, 34, 36, 39, 42, 45, 48, 51, 53, 56, 59, 63, 66, 70, 73, 76, 79, 82, 85, 89, 92, 95, 98, 102, 105, 108, 111, 115, 118], "structure_before_relaxing_A": {"symbols": ["O", "O", "O", "O", "O", "O", "O", "O", "O", "O", "O", "O", "O", "O", "O", "O", "O", "O", "O", "O", "O", "O", "O", "O", "O", "O", "O", "O", "O", "O", "O", "O", "O", "Al", "Al", "Al", "Lu", "Lu", "Lu", "Lu", "Lu", "Al", "Al", "Al", "La", "La", "La", "La", "La", "La", "La", "La", "La", "La", "La", "O", "O", "O", "O", "O", "O", "O", "O", "O", "O", "O", "O", "O", "O", "O", "O", "O", "O", "O", "O", "O", "O", "O", "O", "O", "O", "O", "O", "O", "O", "O", "O", "O", "O", "O", "O", "O", "O", "O", "Ti", "Ti", "Ti", "Ti", "Ti", "Ti", "Ti", "Ti", "Ti", "Ti", "Ti", "Ti", "Ti", "Sr", "Sr", "Sr", "Sr", "Sr", "Sr", "Sr", "Sr", "Sr", "Sr", "Sr", "Sr", "Sr"], "cell": [[5.524, 0.0, 0.0], [0.0, 5.524, 0.0], [0.37081, 0.0, 47.826489]], "positions": [[1.426684, 1.517611, 47.457469], [1.190714, 1.517611, 7.796451], [1.325554, 1.517611, 15.961922], [4.174619, 1.083532, 8.54216], [4.309459, 1.083532, 16.707631], [1.855031, 4.440468, 47.4498], [1.619061, 4.440468, 7.788782], [1.753901, 4.440468, 15.954253], [4.602966, 4.006389, 8.534492], [4.737806, 4.006389, 16.699963], [0.489544, 0.091267, 1.927756], [0.624384, 0.091267, 10.093227], [0.759224, 0.091267, 18.258698], [2.339876, 2.853267, 2.15498], [2.474716, 2.853267, 10.320451], [2.609556, 2.853267, 18.485922], [1.3452, 1.678468, 4.459425], [1.48004, 1.678468, 12.624896], [1.61488, 1.678468, 20.790367], [3.885294, 1.244389, 3.713715], [4.020134, 1.244389, 11.879186], [4.154974, 1.244389, 20.044657], [1.773546, 4.279611, 4.451756], [1.908386, 4.279611, 12.617227], [2.043226, 4.279611, 20.782698], [4.313641, 3.845532, 3.706047], [4.448481, 3.845532, 11.871518], [4.583321, 3.845532, 20.036989], [5.169296, 5.432733, 6.237716], [5.304136, 5.432733, 14.403187], [3.318964, 2.670733, 6.010491], [3.453804, 2.670733, 14.175962], [3.588644, 2.670733, 22.341433], [-0.0, 0.0, -0.0], [0.13484, 0.0, 8.165471], [0.26968, 0.0, 16.330942], [2.89684, 2.762, 8.165471], [3.03168, 2.762, 16.330942], [0.06742, 0.0, 4.082736], [0.20226, 0.0, 12.248207], [0.3371, 0.0, 20.413678], [2.82942, 2.762, 4.082736], [2.96426, 2.762, 12.248207], [3.0991, 2.762, 20.413678], [2.854968, 5.356917, 2.060161], [2.989808, 5.356917, 10.225632], [3.124648, 5.356917, 18.391103], [5.498452, 2.594917, 2.022574], [0.109292, 2.594917, 10.188045], [0.244132, 2.594917, 18.353516], [2.803872, 0.167083, 6.10531], [2.938712, 0.167083, 14.270781], [0.160389, 2.929083, 6.142897], [0.295229, 2.929083, 14.308368], [0.430069, 2.929083, 22.473839], [1.750821, 1.382032, 24.318491], [1.750821, 1.382032, 32.125089], [1.750821, 1.382032, 39.931687], [4.512821, 1.379968, 24.494898], [4.512821, 1.379968, 32.301496], [4.512821, 1.379968, 40.108094], [4.142011, 1.379968, 0.088204], [1.752799, 4.144032, 24.318491], [1.752799, 4.144032, 32.125089], [1.752799, 4.144032, 39.931687], [4.514799, 4.141968, 24.494898], [4.514799, 4.141968, 32.301496], [4.514799, 4.141968, 40.108094], [4.143989, 4.141968, 0.088204], [0.494718, 0.000296, 26.358344], [0.494718, 0.000296, 34.164942], [0.494718, 0.000296, 41.97154], [3.008902, 2.762296, 26.358344], [3.008902, 2.762296, 34.164942], [3.008902, 2.762296, 41.97154], [1.750821, 1.382032, 28.398197], [1.750821, 1.382032, 36.204795], [1.750821, 1.382032, 44.011393], [4.512821, 1.379968, 28.221789], [4.512821, 1.379968, 36.028387], [4.512821, 1.379968, 43.834985], [1.752799, 4.144032, 28.398197], [1.752799, 4.144032, 36.204795], [1.752799, 4.144032, 44.011393], [4.514799, 4.141968, 28.221789], [4.514799, 4.141968, 36.028387], [4.514799, 4.141968, 43.834985], [0.246902, 5.523704, 22.455045], [0.246902, 5.523704, 30.261643], [5.770902, 5.523704, 38.068241], [5.770902, 5.523704, 45.874839], [3.256718, 2.761704, 30.261643], [3.256718, 2.761704, 38.068241], [3.256718, 2.761704, 45.874839], [0.37081, 0.0, 24.406694], [0.37081, 0.0, 32.213292], [0.37081, 0.0, 40.01989], [3.13281, 2.762, 24.406694], [3.13281, 2.762, 32.213292], [3.13281, 2.762, 40.01989], [2.762, 2.762, -0.0], [0.37081, 0.0, 28.309993], [0.37081, 0.0, 36.116591], [0.37081, 0.0, 43.923189], [3.13281, 2.762, 28.309993], [3.13281, 2.762, 36.116591], [3.13281, 2.762, 43.923189], [3.135229, 5.523683, 26.358344], [3.135229, 5.523683, 34.164942], [3.135229, 5.523683, 41.97154], [0.368391, 2.761683, 26.358344], [0.368391, 2.761683, 34.164942], [0.368391, 2.761683, 41.97154], [3.130391, 0.000317, 22.455045], [3.130391, 0.000317, 30.261643], [3.130391, 0.000317, 38.068241], [3.130391, 0.000317, 45.874839], [0.373229, 2.762317, 30.261643], [0.373229, 2.762317, 38.068241], [0.373229, 2.762317, 45.874839]]}, "structure_after_relaxing_A": {"symbols": ["O", "O", "O", "O", "O", "O", "O", "O", "O", "O", "O", "O", "O", "O", "O", "O", "O", "O", "O", "O", "O", "O", "O", "O", "O", "O", "O", "O", "O", "O", "O", "O", "O", "Al", "Al", "Al", "Lu", "Lu", "Lu", "Lu", "Lu", "Al", "Al", "Al", "La", "La", "La", "La", "La", "La", "La", "La", "La", "La", "La", "O", "O", "O", "O", "O", "O", "O", "O", "O", "O", "O", "O", "O", "O", "O", "O", "O", "O", "O", "O", "O", "O", "O", "O", "O", "O", "O", "O", "O", "O", "O", "O", "O", "O", "O", "O", "O", "O", "O", "Ti", "Ti", "Ti", "Ti", "Ti", "Ti", "Ti", "Ti", "Ti", "Ti", "Ti", "Ti", "Ti", "Sr", "Sr", "Sr", "Sr", "Sr", "Sr", "Sr", "Sr", "Sr", "Sr", "Sr", "Sr", "Sr"], "cell": [[5.524, 0.0, 0.0], [0.0, 5.524, 0.0], [0.37081, 0.0, 47.826489]], "positions": [[1.789041, 1.339609, 47.745786], [1.190714, 1.517611, 7.796451], [1.321889, 1.522211, 15.956218], [4.174619, 1.083532, 8.54216], [4.30403, 1.081768, 16.710472], [1.759719, 4.116203, 47.73725], [1.619061, 4.440468, 7.788782], [1.753483, 4.444229, 15.954582], [4.602966, 4.006389, 8.534492], [4.73854, 4.007824, 16.708272], [0.359403, 0.010945, 1.908885], [0.624384, 0.091267, 10.093227], [0.750176, 0.099797, 18.247008], [2.44991, 2.812943, 2.03455], [2.474716, 2.853267, 10.320451], [2.625527, 2.830998, 18.467729], [1.307525, 1.726312, 4.370962], [1.48004, 1.678468, 12.624896], [1.567902, 1.70212, 20.749734], [3.830987, 1.208465, 3.705659], [4.020134, 1.244389, 11.879186], [4.140177, 1.258331, 20.091675], [1.801774, 4.311543, 4.345516], [1.908386, 4.279611, 12.617227], [1.995469, 4.242036, 20.699111], [4.354318, 3.802749, 3.698867], [4.448481, 3.845532, 11.871518], [4.568336, 3.829929, 20.09442], [5.171631, 5.430987, 6.216957], [5.304136, 5.432733, 14.403187], [3.294612, 2.673136, 5.989984], [3.453804, 2.670733, 14.175962], [3.475797, 2.740815, 22.465276], [0.045999, -0.031482, 0.031009], [0.13484, 0.0, 8.165471], [0.266179, 0.004166, 16.329053], [2.89684, 2.762, 8.165471], [3.033054, 2.764503, 16.326273], [0.041024, 0.018161, 4.05101], [0.20226, 0.0, 12.248207], [0.342883, -0.006398, 20.386246], [2.846537, 2.766236, 4.043552], [2.96426, 2.762, 12.248207], [3.051602, 2.7598, 20.37364], [2.810234, 5.428214, 1.957994], [2.989808, 5.356917, 10.225632], [3.118677, 5.366241, 18.407807], [5.52377, 2.701878, 1.938719], [0.109292, 2.594917, 10.188045], [0.242394, 2.604193, 18.368218], [2.791971, 0.166427, 6.070403], [2.938712, 0.167083, 14.270781], [0.156441, 2.932946, 6.116521], [0.295229, 2.929083, 14.308368], [0.412623, 2.898121, 22.418015], [1.637661, 1.481997, 24.188391], [1.750821, 1.382032, 32.125089], [1.74108, 1.396942, 39.947467], [4.435679, 1.301119, 24.587612], [4.512821, 1.379968, 32.301496], [4.498146, 1.361811, 40.134063], [4.186599, 1.348464, 0.28713], [1.820092, 4.196498, 24.21188], [1.752799, 4.144032, 32.125089], [1.776496, 4.153694, 39.947263], [4.595176, 4.045164, 24.607537], [4.514799, 4.141968, 32.301496], [4.533264, 4.117683, 40.133792], [4.192618, 4.133113, 0.284585], [0.574621, 0.009873, 26.360166], [0.494718, 0.000296, 34.164942], [0.51541, -0.008699, 42.003728], [2.938621, 2.753517, 26.363149], [3.008902, 2.762296, 34.164942], [3.003733, 2.754012, 42.016619], [1.767988, 1.365707, 28.435133], [1.750821, 1.382032, 36.204795], [1.781731, 1.355764, 44.092353], [4.530599, 1.392949, 28.199506], [4.512821, 1.379968, 36.028387], [4.54088, 1.383515, 43.867413], [1.738263, 4.130739, 28.427671], [1.752799, 4.144032, 36.204795], [1.751447, 4.113793, 44.093545], [4.50522, 4.159537, 28.19258], [4.514799, 4.141968, 36.028387], [4.511317, 4.146721, 43.870305], [0.059925, 5.440266, 22.538352], [0.231155, 5.522875, 30.261458], [5.770902, 5.523704, 38.068241], [5.736056, 5.513289, 45.961341], [3.274165, 2.76532, 30.262275], [3.256718, 2.761704, 38.068241], [3.343545, 2.746447, 45.947056], [0.337639, 0.083623, 24.424807], [0.37081, 0.0, 32.213292], [0.378603, -0.004336, 40.065412], [3.171886, 2.841463, 24.360902], [3.13281, 2.762, 32.213292], [3.136521, 2.757691, 40.021971], [2.726565, 2.724423, 0.022375], [0.377386, -0.009232, 28.321806], [0.37081, 0.0, 36.116591], [0.368698, -0.017007, 44.037057], [3.126208, 2.750351, 28.295145], [3.13281, 2.762, 36.116591], [3.142078, 2.743447, 43.9444], [3.137581, 5.521735, 26.395212], [3.135229, 5.523683, 34.164942], [3.14395, 5.513952, 42.004344], [0.377842, 2.765273, 26.398178], [0.368391, 2.761683, 34.164942], [0.373279, 2.753111, 42.003022], [3.080159, 0.132503, 22.408976], [3.132623, -0.005756, 30.272007], [3.130391, 0.000317, 38.068241], [3.142163, -0.029501, 45.918733], [0.370681, 2.757085, 30.271908], [0.373229, 2.762317, 38.068241], [0.385672, 2.74053, 45.921621]]}}, "run_times": ["r²SCAN relaxation of a strained layer in the DFT code, 2 runs (20 atoms): 40 to 78 s each on 16 vCPUs (AMD EPYC).", "r²SCAN bands and permittivity of a strained layer in the DFT code (20 atoms): 107 s on 16 vCPUs (AMD EPYC).", "r²SCAN, HSE06, dielectric-dependent hybrid and spin–orbit levels of a strained layer in the DFT code, 2 runs (20 atoms): 81 to 265 s each on 16 vCPUs (AMD EPYC, Intel Xeon).", "r²SCAN relaxation of a strained layer in the DFT code, 2 runs (20 atoms): 23 to 38 s each on 16 vCPUs (AMD EPYC).", "r²SCAN bands and permittivity of a strained layer in the DFT code (20 atoms): 263 s on 16 vCPUs (AMD EPYC).", "r²SCAN relaxation of the superlattice (120 atoms): 422 s on 16 vCPUs (Intel Xeon)."]}